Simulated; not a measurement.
{"formula": "Zn3(BO3)2", "space_group": "P-1", "property": "spin–orbit splittings at the band edges", "method": {"name": "r²SCAN with spin–orbit coupling", "program": "dft", "known_error": "In our tests on 11 semiconductors with no atom heavier than tellurium, r²SCAN's split-off energies were typically 5% under the measured ones (in Carrier and Wei, arXiv:cond-mat/0403409), while its gaps are usually too narrow, and its spin splittings have had only one test against measurement (Sakano et al., arXiv:1205.3005)."}, "notes": ["The bands, and so the gap, were made self-consistent with spin–orbit coupling, with no atom moved.", "The crystal has an inversion, which with time reversal keeps every level twofold, so no band's spins are split.", "Coordinates of k are in the reciprocal axes of the conventional cell.", "The remaining notes are on the crystal's structure and ground state.", "The gap in r²SCAN is typically 20 to 30% too narrow, by our tests."], "values": {"r²SCAN_gap_without_the_coupling_eV": 3.47, "r²SCAN_gap_with_the_coupling_eV": 3.47, "valence_top_at": "near k = (0.35, 0.46, −0.35)", "conduction_bottom_at": "Γ", "valence_spin_splitting_meV": 0, "valence_spin_splitting_coefficient_α_eV_Å": 0, "conduction_spin_splitting_meV": 0, "conduction_spin_splitting_coefficient_α_eV_Å": 0}, "structure": {"cell": {"a": 6.292, "b": 8.234, "c": 10.016, "alpha": 90.16, "beta": 90.25, "gamma": 73.27}, "sites": [["Zn", "2i", 0.0151, 0.2885, 0.4186], ["Zn", "2i", 0.1083, 0.0665, 0.1566], ["Zn", "2i", 0.2227, 0.1054, 0.6767], ["Zn", "2i", 0.2498, 0.4006, 0.076], ["Zn", "2i", 0.4389, 0.7171, 0.1782], ["Zn", "2i", 0.4806, 0.7221, 0.6605], ["B", "2i", 0.1572, 0.577, 0.326], ["B", "2i", 0.1829, 0.5867, 0.8247], ["B", "2i", 0.3391, 0.9006, 0.9164], ["B", "2i", 0.3354, 0.9324, 0.4131], ["O", "2i", 0.0031, 0.3081, 0.1156], ["O", "2i", 0.0257, 0.7162, 0.3915], ["O", "2i", 0.1691, 0.0088, 0.8442], ["O", "2i", 0.1813, 0.0631, 0.3497], ["O", "2i", 0.2199, 0.5932, 0.1966], ["O", "2i", 0.2288, 0.4225, 0.3894], ["O", "2i", 0.2401, 0.6161, 0.6965], ["O", "2i", 0.3053, 0.4478, 0.8945], ["O", "2i", 0.3296, 0.9042, 0.0535], ["O", "2i", 0.3273, 0.9138, 0.5495], ["O", "2i", 0.4903, 0.2136, 0.1488], ["O", "2i", 0.498, 0.1787, 0.6597]], "relaxed_in": "r²SCAN", "starting_structure": "a calculated one from the Materials Project"}, "ground_state": {"method": "r²SCAN", "program": "dft", "energy_above_hull_meV_per_atom": 25, "magnetic_order": "none"}, "notes_on_the_results": {"notes": ["Without the coupling, neither edge is a threefold level that lies clear of the other bands, so no split-off energy is given."]}, "run_times": {"this_property": ["r²SCAN+SOC single point with band energies (44 atoms, 24 k-points, with a search for the band edges over many further k-points): 64 s on 16 vCPUs (AMD EPYC)."]}}